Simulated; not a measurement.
{"formula": "Fe2GeO4", "space_group": "I4_1/a", "property": "surface energy and band edges", "of": {"face": "(1 1 0)", "terminations": ["half a plane of Fe2O4, with Ge at 1.03 Å beneath it as cut", "half a plane of Fe2O4, with Ge at 1.03 Å beneath it as cut"]}, "method": {"name": "r²SCAN+U (U = 2.5 eV on Fe) on a slab", "program": "dft", "known_error": "Magnets with a gap are untested, and on ten faces of other crystals ionisation energies were on average 0.8 eV too low in r²SCAN and 0.4 eV off in HSE06, and up to 1.7 and 1.1 too low. No slab in those tests had a U."}, "notes": ["Those differ slightly, which adds to the error of any difference between the runs, and can by itself fail a check.", "The slab was started in the crystal's magnetic order, and no other was tried at the face.", "The band edges are the crystal's own, and leave out the face's states in the gap, which either side may hold.", "The moments are sizes, for each element's outermost atoms, however deep those lie. Each is within a sphere whose radius is about 0.4 of its atom's shortest bond, so a change in that bond at the face changes the value by that alone.", "The cut leaves half of one plane on each side, and a face that ends in a whole plane can have very different values.", "The cut breaks 28.0 Fe–O (2.10 to 2.15 Å) bonds per nm², for the two new faces together.", "The slab's two sides end in the same planes, but their atoms may lie differently, so its energy and stress are their means, and any pair of numbers has one for each.", "The slab is bare and stoichiometric. A learned potential (PET-OMat) chose its cut and starting positions, from which r²SCAN+U relaxed it, with its middle held. A reconstruction may have been missed.", "The remaining notes are on the crystal's structure and ground state.", "In our tests on oxides, the gap in r²SCAN with a U missed measured ones by 0.5 eV on average, and was about as often too wide as too narrow.", "r²SCAN+U can choose the wrong magnetic order, or give one to a crystal that really has none.", "With a U, an order of the d orbitals can distort a crystal far more than it really does."], "caution": "Some of these results are doubtful; see the notes after them.", "values": {"mean_surface_energy_J_per_m2": 1.18, "ionisation_energy_eV": [6.3, 6.28], "electron_affinity_eV": [4.65, 4.63], "empty_surface_states_below_conduction_bottom_eV": 0.13, "mean_tensile_surface_stress_averaged_over_directions_N_per_m": 0.7, "outer_atoms_move_out_from_slab_middle_A": [{"Fe": -0.31, "O": 0.11}, {"O": 0.1, "Fe": -0.3}], "moment_within_spheres_of_topmost_atoms_μB": [{"Fe": 3.1}, {"Fe": 3.1}], "their_moment_within_spheres_in_the_crystal_μB": [{"Fe": 3.47}, {"Fe": 3.48}]}, "structure": {"origin_choice": 2, "cell": {"a": 5.953, "c": 8.469}, "sites": [["Fe", "8c", 0, 0, 0], ["Ge", "4b", 0, 0.25, 0.625], ["O", "16f", 0.0054, 0.0062, 0.7463]], "relaxed_in": "r²SCAN+U (U = 2.5 eV on Fe)", "starting_structure": "a measured one from the Crystallography Open Database", "slab": {"atoms": 84, "thickness_A": 25.2, "surface_cell": {"a": 5.97, "b": 5.97, "gamma": 89.7}}}, "ground_state": {"method": "r²SCAN+U", "program": "dft", "energy_above_hull_meV_per_atom": 0, "magnetic_order": "antiferromagnetic"}, "notes_on_the_results": {"notes": ["Relaxing moves Fe atoms by up to 1.5 Å, so the values are of a face that has rearranged, and may no longer end as it was cut.", "A calculation of the band edges in HSE06 failed.", "In the slab's middle, the orbitals that have a U started from the crystal's own filling. Near its faces they went on from a thinner slab's, which had started from that too. The free atoms were slightly shaken. Some or all of the outer Fe ions ended in another filling than the crystal's. The outer ions' other fillings weren't searched, and one may lie lower.", "Another cut of this face gives 1.21 J/m², as the mean of its two sides.", "The remaining notes are on the crystal's structure and ground state.", "The crystal's structure is within 0.1 Å of space group Fd-3m.", "The crystal's relaxation began in space group Fd-3m with 14 atoms in the primitive cell, and didn't keep that symmetry.", "Learned potentials relaxed some other structures of this formula and put them higher, and DFT didn't calculate them, so one may still be lower.", "The lowest calculated mixture of competing phases rests on the fitted energy of Fe, with which that metal's compounds are usually off by 0.1 eV for each of its atoms, and seldom by over 0.3. Alloys and other metal-rich compounds of Fe are left out in r²SCAN+U, and one of them might lower the mixture."]}, "run_times": {"this_property": ["The learned potential PET-OMat, first guess at the structure, which DFT may not use (28 atoms): 8 s on 4 vCPUs (Intel Xeon).", "The learned potential PET-OMat, screening and relaxations of candidate slabs, 4 runs: from 91 s (at most 96 atoms, 1 face) to 7.9 min (at most 200 atoms, 7 faces) on 16 vCPUs (AMD EPYC), summing to 16 min.", "r²SCAN+U single point, 28 runs (spin-polarised): from 18 s (28 atoms, 54 k-points) to 31 min (140 atoms, 8 k-points, cell with vacuum) on 16 vCPUs (AMD EPYC), summing to 2.7 h.", "r²SCAN+U single point, 2 runs (140 atoms, spin-polarised, cell with vacuum): 63 min (49 k-points) and 1.9 h (60 k-points) on 32 vCPUs.", "r²SCAN+U relaxation in a fixed cell, 16 runs (spin-polarised): from 84 s (28 atoms, 40 k-points, 5 steps) to 23 min (84 atoms, 6 k-points, cell with vacuum, 13 steps) on 16 vCPUs (AMD EPYC), summing to 2.6 h.", "r²SCAN+U single point with band energies, 6 runs (spin-polarised): from 15 s (28 atoms, 30 k-points, bands at 1 k-point) to 20 min (140 atoms, 16 k-points, bands at 20 k-points, cell with vacuum) on 16 vCPUs (AMD EPYC), summing to 62 min.", "HSE06 single point with band energies (28 atoms, 30 k-points, bands at 3 k-points, spin-polarised): 2.8 min on 16 vCPUs (AMD EPYC).", "PBEsol+U single point, 2 runs (28 atoms, 8 k-points, spin-polarised): 8 to 13 s each on 4 vCPUs (Intel Xeon).", "PBEsol+U search for the lowest filling of the orbitals (28 atoms, 8 k-points, spin-polarised, light settings): 75 s on 4 vCPUs (Intel Xeon).", "HSE06 single point with band energies (28 atoms, 30 k-points, bands at 3 k-points, spin-polarised): 12 min on 16 vCPUs (AMD EPYC).", "HSE06 single point, with its SCF unconverged, 2 runs (84 atoms, 4 k-points, spin-polarised, cell with vacuum): 24 to 35 min each on 32 vCPUs (AMD EPYC).", "HSE06 single point, with its SCF unconverged, 4 runs (56 atoms, 9 k-points, spin-polarised, cell with vacuum): 9.7 to 21 min each on 16 vCPUs (AMD EPYC), summing to 61 min.", "r²SCAN+U single point (84 atoms, 100 k-points, spin-polarised, cell with vacuum): 3.4 h on 32 vCPUs (Intel Xeon).", "Together these used 358 vCPU-hours.", "These runs were for 7 cuts of its faces together."]}}